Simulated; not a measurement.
{"formula": "TiTa2Al2", "space_group": "P4/mbm", "property": "electric field gradients and quadrupole couplings", "method": {"name": "r²SCAN", "program": "dft", "known_error": "In our tests on 74 crystals, 83 quadrupole couplings of various elements lay typically 10% from the measured ones, and within 25% four times in five, though small ones can be far off."}, "notes": ["The gradients are for atoms at rest. Vzz is the tensor's principal value of largest size. A coupling is the size of eQVzz/h, for the isotope's tabulated quadrupole moment Q (Stone, IAEA, INDC(NDS)-0833, 2021).", "Spin–orbit coupling is left out, which can move the gradients at and beside Ta. In our tests it moved some heavy elements' by next to nothing, and Bi's in Bi₂Se₃ by over half."], "caution": "Some of these results are doubtful; see the notes after them.", "values": {"sites": {"Ti": {"Vzz_1e21_V_per_m2": 0.77, "asymmetry": 0.0, "isotope": "49Ti", "quadrupole_coupling_size_MHz": 4.57, "highest_NQR_line_MHz": 0.98}, "Ta": {"Vzz_1e21_V_per_m2": -8.13, "asymmetry": 0.3, "isotope": "181Ta", "quadrupole_coupling_size_MHz": 623, "highest_NQR_line_MHz": 132}, "Al": {"Vzz_1e21_V_per_m2": 0.54, "asymmetry": 0.15, "Vzz_axis": "along c", "isotope": "27Al", "quadrupole_coupling_size_MHz": 1.93, "highest_NQR_line_MHz": 0.576}}}, "structure": {"cell": {"a": 6.964, "c": 3.456}, "sites": [["Ti", "2a", 0, 0, 0], ["Ta", "4h", 0.1729, 0.6729, 0.5], ["Al", "4g", 0.3736, 0.8736, 0]], "relaxed_in": "r²SCAN", "starting_structure": "a calculated one from the Alexandria database"}, "ground_state": {"method": "r²SCAN", "program": "dft", "energy_above_hull_meV_per_atom": 110, "magnetic_order": "none"}, "notes_on_the_results": {"notes": ["By Löwdin's projections, Al's p orbital along the axis of Vzz holds 0.84 electrons, and the two across it 0.85 each on average. These counts move charge from anions to cations, so they compare only between sites with like neighbours, and to about 0.03 electron. In our tests an imbalance of under 0.2 electron followed the gradient poorly.", "At Ti and Ta, a coarser mesh of k-points may change the gradient by up to a quarter, or by 0.04 × 10²¹ V/m² where it is small."]}, "run_times": {"this_property": ["r²SCAN single point with electric field gradients (10 atoms, 2,352 k-points): 10 s on 16 vCPUs (AMD EPYC).", "r²SCAN single point with electric field gradients (10 atoms, 1,152 k-points): 18 s on 4 vCPUs (AMD EPYC).", "r²SCAN single point (10 atoms, 504 k-points): 14 s on 4 vCPUs (AMD EPYC).", "Together these used 4.8 vCPU-minutes."]}}